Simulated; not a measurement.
{"formula": "In5Bi2", "space_group": "C2/m", "property": "Bader charges", "method": {"name": "r²SCAN+rVV10, with Bader's analysis of the density", "program": "our DFT code", "known_error": "In our tests on over 100 crystals, our DFT code's and VASP's mean charges of an element differed by 0.01 e in the median, and by about 0.3 e at most, in perchlorates, where our DFT code's match a calculation with all the electrons."}, "notes": ["Sites are numbered by element in the order of the structure's list, and are given only where an element's atoms differ by 0.05 e or more.", "A Bader charge is not an oxidation state: in a salt it's usually smaller, and in an alloy it also counts how the atoms share the space.", "Our own script averages the atoms' charges, and gives any maximum of the density on a bond between two like atoms of a non-metal or metalloid to those atoms.", "Electrons between the atoms, as in an electride, count as an atom's unless the density has a maximum there.", "The values leave out spin–orbit coupling."], "caution": "The crystal's structure or ground state is in some doubt; see the notes after the results.", "structure": {"cell": {"a": 16.36, "b": 6.802, "c": 7.671, "beta": 112.56}, "sites": [["In", "4g", 0, 0.2568, 0], ["In", "4i", 0.13, 0, 0.8661], ["In", "4i", 0.4364, 0, 0.6101], ["In", "8j", 0.2146, 0.2744, 0.2776], ["Bi", "4i", 0.0874, 0, 0.423], ["Bi", "4i", 0.3379, 0, 0.1626]], "relaxed_in": "r²SCAN+rVV10", "starting_structure": "a calculated one, made by putting other elements into a structure from the Materials Project or the Crystallography Open Database and relaxing it with the learned potential PET-OMat"}, "values": {"mean_charges_e": {"In": 0.11, "Bi": -0.28}, "charges_of_unlike_sites_e": {"In1": 0.08, "In2": 0.13, "In3": 0.12, "In4": 0.12}, "mean_basin_volumes_Å3": {"In": 26.1, "Bi": 33.4}}, "ground_state": {"method": "r²SCAN+rVV10", "program": "our DFT code", "energy_above_hull_meV_per_atom": 63, "magnetic_order": "none"}, "notes_on_the_results": {"notes": ["The remaining notes are on the crystal's structure and ground state.", "The crystal's relaxation moved far from the starting structure.", "Started from a learned potential's guess instead, DFT relaxes the crystal into another form, with space group C2/m and 28.24 Å³ per atom, which is 24 meV per atom lower, and which the energy above the hull doesn't count."]}, "run_times": {"this_property": ["Our DFT code, r²SCAN+rVV10 single point with Bader charges (14 atoms, 240 k-points): 26 s on 16 vCPUs (AMD EPYC)."]}}